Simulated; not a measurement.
{"material": "amorphous La₀.₅Ti₀.₅O₁.₀₇N₀.₄₆ on monolayer MoS₂", "family": "amorphous insulators on monolayer channels", "design": {"channel": "MoS2", "host": "La", "guest": "Ti", "share": 0.5, "nitrogen": 0.3}, "what": "one periodic stack of amorphous La₀.₅Ti₀.₅O₁.₀₇N₀.₄₆ and monolayer MoS₂, with two interfaces", "formula": "La22Mo12Ti22H8N22O48S24", "method": "A stack is periodic, with one perfect trigonal prismatic sheet of 12 formula units between the two faces of a film of the insulator. The film was melted and quenched alone by the learned potential PET-MAD, with every mass set to 25 u, and four hydrogens on each face, which extra anions balance (two H₂O in an oxide). Restraints kept it within 21 Å, the anions apart, and each hydrogen on an anion near its face. That potential, with D3's dispersion, laid the sheet on the film and set the stack's height. Then r²SCAN+rVV10 relaxed its atoms for up to about eight steps at Γ, and r²SCAN at one other k-point lined up the sheet and the film's middle by the potentials at their atoms. The insulator's edges are medians over 6 cells of the glass alone, which PET-MAD quenched and r²SCAN relaxed. They are from PBE0 with 1/ε∞ of exact exchange, in one snapshot of PET-MAD's zero-point and 300 K vibrations. The sheet is cut from the 2H crystal, as r²SCAN+rVV10 relaxes that. Its edges are the free sheet's in HSE06, each moved as spin–orbit coupling moves r²SCAN's. The code is our DFT code, but for the crystal, the spin–orbit shifts and the glass's ε∞, which are VASP's.", "check_against_measurements": {"summary": "This method failed its check, against 20 barriers for holes by photoemission on MoS₂ and WS₂ of one or more layers. A change of insulator was 1.31 eV off (root mean square), where 0.5 was allowed and predicting no change gives 1.28. The values were 1.0 eV off, and the worst, one each of TiO₂ and ZnO, 2.5 eV. Three changes of channel on silica were 0.95 eV off, against 0.57. Six conduction edges by internal photoemission were from 0.4 eV too low to 1.4 eV too high. These figures are from before hydrogen was tethered to the anions in the melt. The channel's gap, which the barrier for electrons subtracts, is unchecked, as are the density, the permittivity and the bonds.", "properties": {}}, "caveats": ["The barriers rest on the dipoles of the film's faces, which the potential and the assumed amount of hydrogen set, and the standard errors leave that out. The potential feels no long-range field, and nothing keeps a film unpolarised. So a stack's barriers are for the film's middle, between faces whose own can differ by 2 eV. An insulator that is grown on a sheet may meet it quite differently, and its screening of the sheet's gap isn't included.", "A stack has a gap if r²SCAN gives it over 0.3 eV at its one k-point. The others are averaged in, and the mean is unsound if they are the majority.", "By our own rule, a cell is partly crystallised if its cations' strongest Bragg peak is over half a perfect crystal's. Glassy ones have 0.15 to 0.4 of it, and some lie between.", "The hybrid's gaps of these glasses can miss those of real films by about 2 eV either way. Silica's is 9.9 eV against a measured 8.9 (Afanas'ev and Stesmans, 2000).", "The quick quench leaves defects in some films, such as molecules of water, or silicon with under four anions."], "against_photoemission": "This very pair wasn't compared. In the check's TiO₂ on monolayer MoS₂, the barrier for holes is within 0.1 eV of one group's measured value. In the check's TiO₂ on multilayer MoS₂, the barrier for holes is 2.49 eV above one group's measured value. Those two groups' measurements conflict by about 2.5 eV, once the calculated change with thickness is allowed for. Nitrogen moves the valence edge, and this design may miss by another amount.", "this_stack": {"electron_barrier_ev": 2.426, "hole_barrier_ev": -0.696, "r2scan_gap_at_one_k_point_ev": 0.528}, "mean_of_all_stacks": {"electron_barrier_ev": 2.257, "hole_barrier_ev": -0.528, "percent_with_a_gap": 81.25}, "partly_crystallised": false, "strongest_bragg_peak_of_the_cations": 0.273, "closest_pair_across_without_hydrogen": {"atoms": "S–O", "angstrom": 2.95}, "hydrogens_on_no_anion": 0, "oxygens_with_two_or_more_hydrogens": 0, "quench_ps": 14.7, "structure_from_learned_potential": {"lattice_angstrom": [[11.0, 0.0, 0.0], [-5.5, 9.526, 0.0], [0.0, 0.0, 26.077]], "sites_fractional": [["Mo", 0.1653, 0.6585, 0.0589], ["S", 0.8297, 0.3266, 0.9979], ["S", 0.8307, 0.325, 0.1164], ["Mo", 0.3293, 0.9926, 0.0587], ["S", 0.9988, 0.6618, 0.0015], ["S", 0.9971, 0.6588, 0.1186], ["Mo", 0.1625, 0.1589, 0.0584], ["S", 0.83, 0.8242, 0.0002], ["S", 0.8295, 0.8275, 0.1189], ["Mo", 0.3288, 0.4915, 0.0586], ["S", 0.9967, 0.1582, 0.9981], ["S", 0.9962, 0.1599, 0.1175], ["Mo", 0.4964, 0.826, 0.0585], ["S", 0.1645, 0.4931, 0.9983], ["S", 0.1625, 0.4908, 0.118], ["Mo", 0.4944, 0.324, 0.0589], ["S", 0.162, 0.9914, 0.9995], ["S", 0.1645, 0.9946, 0.1188], ["Mo", 0.6625, 0.6591, 0.0596], ["S", 0.3295, 0.3255, 0.9989], ["S", 0.3288, 0.3254, 0.1182], ["Mo", 0.8302, 0.9932, 0.0581], ["S", 0.4962, 0.6587, 0.9996], ["S", 0.495, 0.6591, 0.1185], ["Mo", 0.6622, 0.1584, 0.0575], ["S", 0.3293, 0.8261, 0.9988], ["S", 0.3303, 0.8265, 0.1184], ["Mo", 0.8292, 0.4917, 0.0589], ["S", 0.4945, 0.1588, 0.9987], ["S", 0.4966, 0.159, 0.1181], ["Mo", 0.9975, 0.828, 0.0602], ["S", 0.6615, 0.4915, 0.0004], ["S", 0.662, 0.4913, 0.1187], ["Mo", 0.9976, 0.3254, 0.0573], ["S", 0.6627, 0.9914, 0.998], ["S", 0.6638, 0.9933, 0.1176], ["La", 0.1863, 0.4942, 0.7202], ["O", 0.2243, 0.0386, 0.4839], ["La", 0.4278, 0.0266, 0.4823], ["La", 0.439, 0.7603, 0.6078], ["O", 0.7048, 0.0054, 0.5157], ["N", 0.054, 0.0636, 0.7941], ["La", 0.4662, 0.8913, 0.3386], ["N", 0.3832, 0.6807, 0.3942], ["O", 0.6068, 0.0035, 0.4096], ["N", 0.4291, 0.339, 0.4852], ["Ti", 0.7643, 0.9957, 0.3881], ["N", 0.023, 0.7077, 0.5212], ["La", 0.4564, 0.5667, 0.8364], ["La", 0.7337, 0.6952, 0.3214], ["O", 0.8931, 0.2435, 0.4686], ["Ti", 0.9023, 0.0645, 0.5066], ["O", 0.1862, 0.7104, 0.3372], ["O", 0.2116, 0.7865, 0.4411], ["Ti", 0.1838, 0.6889, 0.5112], ["O", 0.6694, 0.1606, 0.5983], ["Ti", 0.9888, 0.6243, 0.3211], ["N", 0.7444, 0.3208, 0.6882], ["O", 0.0507, 0.4496, 0.3901], ["La", 0.1141, 0.1708, 0.3303], ["N", 0.9271, 0.6861, 0.2595], ["Ti", 0.611, 0.4616, 0.449], ["N", 0.5927, 0.1927, 0.7962], ["N", 0.4591, 0.5927, 0.5526], ["O", 0.9991, 0.5257, 0.8894], ["O", 0.5996, 0.4712, 0.7716], ["O", 0.6156, 0.1467, 0.3218], ["Ti", 0.4131, 0.5231, 0.3856], ["Ti", 0.5096, 0.1821, 0.6165], ["N", 0.8058, 0.4962, 0.4497], ["Ti", 0.5915, 0.1663, 0.7233], ["Ti", 0.0974, 0.7049, 0.6274], ["O", 0.9239, 0.945, 0.2986], ["La", 0.5609, 0.7532, 0.4819], ["La", 0.1582, 0.0477, 0.7042], ["O", 0.9206, 0.1764, 0.565], ["O", 0.0252, 0.8346, 0.7405], ["O", 0.5614, 0.3332, 0.3889], ["O", 0.4037, 0.5927, 0.67], ["La", 0.8344, 0.7857, 0.6173], ["O", 0.0498, 0.3508, 0.6524], ["O", 0.0047, 0.4942, 0.7724], ["Ti", 0.5578, 0.3316, 0.8192], ["O", 0.8616, 0.4249, 0.3155], ["O", 0.9842, 0.0237, 0.6487], ["O", 0.3867, 0.0658, 0.5679], ["O", 0.2368, 0.3504, 0.4042], ["N", 0.5964, 0.381, 0.6058], ["N", 0.182, 0.4038, 0.8321], ["N", 0.9435, 0.8877, 0.8769], ["N", 0.4629, 0.4885, 0.3228], ["Ti", 0.2439, 0.2094, 0.4534], ["O", 0.412, 0.7463, 0.8788], ["La", 0.1736, 0.0676, 0.5697], ["O", 0.706, 0.8414, 0.8025], ["O", 0.6766, 0.8699, 0.6337], ["O", 0.3951, 0.6828, 0.7779], ["O", 0.3202, 0.1788, 0.3106], ["O", 0.7057, 0.6558, 0.6886], ["O", 0.3802, 0.3024, 0.8381], ["O", 0.1883, 0.6344, 0.5813], ["N", 0.1118, 0.2184, 0.4936], ["N", 0.2615, 0.3103, 0.7371], ["O", 0.6455, 0.221, 0.4899], ["Ti", 0.0588, 0.8813, 0.8125], ["N", 0.4311, 0.1544, 0.6813], ["Ti", 0.872, 0.9826, 0.8318], ["O", 0.8648, 0.3992, 0.5563], ["O", 0.1303, 0.0706, 0.3995], ["Ti", 0.8465, 0.5396, 0.5163], ["La", 0.5684, 0.9646, 0.821], ["Ti", 0.7174, 0.285, 0.2776], ["N", 0.9039, 0.5973, 0.6398], ["La", 0.868, 0.331, 0.8398], ["La", 0.5998, 0.7804, 0.7207], ["Ti", 0.2083, 0.2548, 0.803], ["N", 0.9195, 0.6984, 0.3635], ["O", 0.9361, 0.934, 0.533], ["La", 0.8376, 0.1265, 0.6565], ["La", 0.1514, 0.3948, 0.5743], ["O", 0.8988, 0.1597, 0.3669], ["Ti", 0.4827, 0.4357, 0.5515], ["O", 0.6836, 0.5602, 0.5208], ["O", 0.9485, 0.6857, 0.8213], ["N", 0.7992, 0.0912, 0.853], ["Ti", 0.4849, 0.3292, 0.3221], ["O", 0.6122, 0.3684, 0.2685], ["La", 0.4794, 0.4219, 0.6848], ["Ti", 0.76, 0.2018, 0.5333], ["O", 0.7741, 0.2052, 0.2288], ["La", 0.7741, 0.3011, 0.4007], ["La", 0.171, 0.659, 0.8353], ["La", 0.8609, 0.5889, 0.7372], ["La", 0.0124, 0.8416, 0.4422], ["La", 0.8491, 0.6321, 0.9008], ["N", 0.5907, 0.6033, 0.418], ["O", 0.6597, 0.8693, 0.3364], ["Ti", 0.7809, 0.4084, 0.6247], ["O", 0.3152, 0.3116, 0.5935], ["O", 0.8259, 0.9308, 0.4407], ["O", 0.1994, 0.7032, 0.6792], ["O", 0.634, 0.6404, 0.8972], ["Ti", 0.1987, 0.6363, 0.402], ["Ti", 0.0809, 0.3563, 0.4466], ["O", 0.2246, 0.8993, 0.8256], ["O", 0.1125, 0.8782, 0.6246], ["O", 0.7013, 0.4121, 0.8645], ["N", 0.6266, 0.0182, 0.7237], ["N", 0.163, 0.5236, 0.4809], ["O", 0.3886, 0.8166, 0.5183], ["H", 0.8674, 0.9721, 0.2786], ["H", 0.7868, 0.2222, 0.1924], ["H", 0.9174, 0.6409, 0.2246], ["H", 0.9744, 0.7921, 0.2541], ["H", 0.1547, 0.3798, 0.8701], ["H", 0.0055, 0.9561, 0.9048], ["H", 0.4168, 0.7558, 0.9157], ["H", 0.6602, 0.7323, 0.9103]]}, "structure_after_r2scan": {"lattice_angstrom": [[11.0, 0.0, 0.0], [-5.5, 9.526, 0.0], [0.0, 0.0, 26.077]], "sites_fractional": [["Mo", 0.1679, 0.7076, 0.0617], ["S", 0.8324, 0.3745, 0.0011], ["S", 0.8336, 0.3755, 0.1204], ["Mo", 0.3328, 0.0408, 0.0618], ["S", 0.0023, 0.7103, 0.0027], ["S", 0.001, 0.7087, 0.1215], ["Mo", 0.1664, 0.208, 0.0616], ["S", 0.8322, 0.8736, 0.0017], ["S", 0.8333, 0.8758, 0.122], ["Mo", 0.3333, 0.5407, 0.062], ["S", 0.9999, 0.2076, 0.001], ["S", 0.9992, 0.2083, 0.1209], ["Mo", 0.5, 0.8745, 0.0616], ["S", 0.1684, 0.5417, 0.0012], ["S", 0.166, 0.5402, 0.1215], ["Mo", 0.4993, 0.3731, 0.0624], ["S", 0.1664, 0.0414, 0.0018], ["S", 0.1665, 0.042, 0.1218], ["Mo", 0.667, 0.708, 0.0623], ["S", 0.3338, 0.3743, 0.0019], ["S", 0.3325, 0.3737, 0.122], ["Mo", 0.8325, 0.041, 0.0613], ["S", 0.5005, 0.7074, 0.0023], ["S", 0.4998, 0.7079, 0.1219], ["Mo", 0.666, 0.2074, 0.0614], ["S", 0.3336, 0.8747, 0.0016], ["S", 0.3336, 0.8742, 0.1217], ["Mo", 0.8336, 0.5415, 0.0619], ["S", 0.4988, 0.2072, 0.0017], ["S", 0.5, 0.2065, 0.122], ["Mo", 0.9997, 0.8758, 0.062], ["S", 0.665, 0.5398, 0.0035], ["S", 0.667, 0.5407, 0.1223], ["Mo", 0.0004, 0.3753, 0.0607], ["S", 0.6658, 0.0407, 0.0011], ["S", 0.666, 0.0407, 0.121], ["La", 0.1826, 0.4757, 0.7198], ["O", 0.2229, 0.0278, 0.4845], ["La", 0.4216, 0.0086, 0.4823], ["La", 0.4481, 0.7451, 0.6016], ["O", 0.6994, 0.9898, 0.5119], ["N", 0.0512, 0.0498, 0.7976], ["La", 0.4665, 0.8697, 0.3355], ["N", 0.3864, 0.6588, 0.3956], ["O", 0.6229, 0.9849, 0.4011], ["N", 0.4299, 0.3351, 0.4782], ["Ti", 0.78, 0.9738, 0.3757], ["N", 0.0272, 0.6955, 0.5198], ["La", 0.4592, 0.5586, 0.8338], ["La", 0.7217, 0.6554, 0.3241], ["O", 0.8906, 0.2322, 0.4681], ["Ti", 0.9006, 0.051, 0.5025], ["O", 0.1953, 0.6989, 0.3366], ["O", 0.2171, 0.7748, 0.4407], ["Ti", 0.1866, 0.6757, 0.511], ["O", 0.6669, 0.1507, 0.5971], ["Ti", 0.9966, 0.6099, 0.3223], ["N", 0.739, 0.3184, 0.6874], ["O", 0.0517, 0.4409, 0.3886], ["La", 0.1282, 0.1688, 0.3309], ["N", 0.9271, 0.6714, 0.261], ["Ti", 0.6211, 0.449, 0.4467], ["N", 0.5836, 0.1777, 0.7946], ["N", 0.4796, 0.591, 0.5492], ["O", 0.9946, 0.5114, 0.8925], ["O", 0.5961, 0.4614, 0.7758], ["O", 0.6137, 0.1403, 0.3143], ["Ti", 0.4136, 0.4993, 0.3886], ["Ti", 0.5005, 0.1604, 0.6146], ["N", 0.8121, 0.4787, 0.4478], ["Ti", 0.5907, 0.156, 0.7222], ["Ti", 0.0831, 0.6832, 0.6242], ["O", 0.9119, 0.9356, 0.3194], ["La", 0.5711, 0.7533, 0.4736], ["La", 0.155, 0.0382, 0.7047], ["O", 0.913, 0.1566, 0.563], ["O", 0.0344, 0.8282, 0.7433], ["O", 0.569, 0.3215, 0.3849], ["O", 0.4012, 0.581, 0.6697], ["La", 0.8276, 0.7694, 0.6143], ["O", 0.046, 0.3317, 0.6522], ["O", 0.9995, 0.4733, 0.7751], ["Ti", 0.5518, 0.3171, 0.8208], ["O", 0.8639, 0.4094, 0.3132], ["O", 0.9837, 0.0117, 0.6467], ["O", 0.3753, 0.0415, 0.5673], ["O", 0.2297, 0.3333, 0.4039], ["N", 0.5821, 0.3591, 0.6032], ["N", 0.1825, 0.3953, 0.8318], ["N", 0.9305, 0.8674, 0.8794], ["N", 0.449, 0.4581, 0.3243], ["Ti", 0.2424, 0.1958, 0.4531], ["O", 0.4075, 0.7348, 0.8792], ["La", 0.1629, 0.0498, 0.5697], ["O", 0.6957, 0.8229, 0.8042], ["O", 0.6769, 0.8589, 0.6334], ["O", 0.3907, 0.6764, 0.7775], ["O", 0.3218, 0.1587, 0.3055], ["O", 0.7086, 0.6445, 0.6888], ["O", 0.3777, 0.2898, 0.8425], ["O", 0.1923, 0.6235, 0.5822], ["N", 0.1031, 0.2008, 0.4914], ["N", 0.2658, 0.2965, 0.7398], ["O", 0.6391, 0.202, 0.4867], ["Ti", 0.0555, 0.8672, 0.8143], ["N", 0.4268, 0.1377, 0.6801], ["Ti", 0.8622, 0.9642, 0.8331], ["O", 0.8634, 0.3803, 0.5537], ["O", 0.1464, 0.0618, 0.3983], ["Ti", 0.8518, 0.5241, 0.5146], ["La", 0.5571, 0.948, 0.8193], ["Ti", 0.7207, 0.2827, 0.2734], ["N", 0.8868, 0.5796, 0.6275], ["La", 0.864, 0.3147, 0.8396], ["La", 0.5974, 0.767, 0.7193], ["Ti", 0.2075, 0.2422, 0.8054], ["N", 0.9259, 0.6798, 0.3647], ["O", 0.9283, 0.9158, 0.5294], ["La", 0.834, 0.1103, 0.6541], ["La", 0.1409, 0.3761, 0.5731], ["O", 0.9023, 0.1536, 0.3642], ["Ti", 0.4818, 0.424, 0.5478], ["O", 0.6856, 0.5357, 0.5182], ["O", 0.942, 0.6681, 0.8209], ["N", 0.7922, 0.0743, 0.8547], ["Ti", 0.4853, 0.3081, 0.3197], ["O", 0.6212, 0.3746, 0.2672], ["La", 0.4878, 0.4104, 0.6856], ["Ti", 0.7562, 0.1846, 0.5304], ["O", 0.781, 0.2146, 0.2197], ["La", 0.7698, 0.2737, 0.3972], ["La", 0.1685, 0.6443, 0.8355], ["La", 0.8803, 0.5803, 0.732], ["La", 0.0155, 0.8282, 0.4418], ["La", 0.8413, 0.61, 0.8986], ["N", 0.6046, 0.5928, 0.4137], ["O", 0.6485, 0.8358, 0.3267], ["Ti", 0.7684, 0.3878, 0.6206], ["O", 0.3095, 0.3003, 0.5863], ["O", 0.8309, 0.9209, 0.4352], ["O", 0.1296, 0.6531, 0.6859], ["O", 0.6236, 0.6277, 0.9012], ["Ti", 0.2034, 0.6234, 0.4021], ["Ti", 0.0756, 0.3423, 0.4446], ["O", 0.2187, 0.8835, 0.8316], ["O", 0.1054, 0.8589, 0.6251], ["O", 0.6912, 0.3862, 0.8687], ["N", 0.6288, 0.0093, 0.7236], ["N", 0.1587, 0.5083, 0.4806], ["O", 0.3915, 0.8011, 0.5161], ["H", 0.8593, 0.9463, 0.2919], ["H", 0.8611, 0.267, 0.198], ["H", 0.9139, 0.6224, 0.2267], ["H", 0.9796, 0.7768, 0.2538], ["H", 0.1545, 0.3691, 0.8697], ["H", 0.0008, 0.939, 0.9049], ["H", 0.4237, 0.7432, 0.9158], ["H", 0.6707, 0.7291, 0.9042]]}, "definitions": "The barrier for holes is the channel's valence edge less the insulator's, and that for electrons is the insulator's conduction edge less the channel's. By our own rule, the glass's valence edge passes over one filled level for every 20 anions, which in oxides usually puts it 0.2 to 0.7 eV under the highest, and with nitrogen can put it further. Its conduction edge passes over up to as many empty levels that are spread over fewer than ten atoms.", "run_times": ["r²SCAN and HSE06 on the channel in our DFT code, 2 runs (3 to 12 atoms): 8 to 30 s each on 16 vCPUs (AMD EPYC, Intel Xeon).", "melt, quench and vibrations of the glass with PET-MAD, 6 runs (101 atoms): 1,423 to 3,233 s each on 4 vCPUs (AMD EPYC).", "r²SCAN relaxation of the glass in our DFT code, 6 runs (101 atoms): 284 to 689 s each on 16 vCPUs (AMD EPYC, Intel Xeon).", "levels of the glass in our DFT code, once with HSE06 and twice with dielectric-dependent PBE0, 6 runs (101 atoms): 313 to 1,144 s each on 16 vCPUs (AMD EPYC, Intel Xeon).", "melt and quench of the film with PET-MAD, 16 runs (122 atoms): 1,397 to 2,246 s each on 4 vCPUs (AMD EPYC).", "relaxation of the sheet on the film with PET-MAD and D3, 16 runs (158 atoms): 361 to 714 s each on 4 vCPUs (AMD EPYC).", "r²SCAN+rVV10 relaxation of the stack in our DFT code, 16 runs (158 atoms): 100 to 171 s each on 16 vCPUs (AMD EPYC, Intel Xeon)."]}